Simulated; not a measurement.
{"formula": "Sr2ClF3", "space_group": "P-3m1", "property": "band gap", "method": {"name": "HSE06, without phonons or spin–orbit coupling, but for the values that name the coupling", "program": "dft"}, "structure": {"cell": {"a": 4.173, "c": 6.952}, "sites": [["Sr", "2d", "1/3", "2/3", 0.3025], ["Cl", "1a", 0, 0, 0], ["F", "1b", 0, 0, 0.5], ["F", "2d", "1/3", "2/3", 0.6679]], "relaxed_in": "r²SCAN", "starting_structure": "a calculated one from the Open Quantum Materials Database"}, "values": {"band_gap_eV": 7.57, "gap_type": "direct", "valence_top_at": "Γ", "conduction_bottom_at": "Γ", "least_direct_gap_eV": 7.57, "band_gap_with_spin_orbit_eV": 7.55}, "ground_state": {"method": "r²SCAN", "program": "dft", "energy_above_hull_meV_per_atom": 63, "band_gap_eV": 6.74, "magnetic_order": "none"}, "notes_on_the_results": {"notes": ["The gap with spin–orbit coupling is HSE06's, less the 0.02 eV that the coupling takes from the gap in r²SCAN on this structure."], "on_the_method": {"known_error": "In our tests on 19 halides to which it gave over 6 eV, HSE06 was 2 eV narrower than the measured gap on average."}}, "run_times": {"this_property": ["HSE06 single point with band energies (6 atoms, 75 k-points, bands at 5 k-points): 11 s on 16 vCPUs (Intel Xeon).", "r²SCAN+SOC single point with band energies (6 atoms, 144 k-points, with a search for the band edges over many further k-points): 6 s on 16 vCPUs (Intel Xeon).", "Together these used 4.5 vCPU-minutes.", "Of these, the runs added for a study of the band edges with spin–orbit coupling (methods run: r²SCAN+SOC) used 96 vCPU-seconds.", "A calculation may also rest on runs that weren't added for it."]}}